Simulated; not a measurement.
{"formula": "Sr2Ca6Ru", "space_group": "Fm-3m", "property": "plasma frequency and Fermi velocity", "method": {"name": "r²SCAN", "program": "The DFT code and BoltzTraP2 26.3.1", "known_error": "In our tests on 28 metals, its plasma frequencies missed the measured ones by 13% in the median and were mostly too high, most of all in the magnets Fe and FeSn, at 1.7 and 2.6 times the measured."}, "notes": ["BoltzTraP2 interpolated the bands from 364 irreducible k-points. The sums over the Fermi surface are at 300 K, without spin–orbit coupling. The plasma frequency is Drude's, unscreened. All electrons are taken to have one mean free path λ, which isn't calculated. Correlations that make electrons heavier are left out.", "These are the figures of the magnetic order that is given, and can change much with that order.", "The remaining notes are on the crystal's structure and ground state.", "r²SCAN can give a metal moments that are too large, or that the real one lacks, and can choose the wrong order."], "caution": "The crystal's structure or ground state is in some doubt; see the notes after the results.", "structure": {"cell": {"a": 11.442}, "sites": [["Sr", "8c", 0.25, 0.25, 0.25], ["Ca", "24e", 0.2404, 0, 0], ["Ru", "4a", 0, 0, 0]], "relaxed_in": "r²SCAN", "starting_structure": "a calculated one from the Alexandria database"}, "values": {"plasma_frequency_eV": 2.88, "rms_fermi_velocity_1e5_m_per_s": 4.18, "resistivity_times_mean_free_path_1e-16_ohm_m2": 26.0, "spin_polarisation_of_current_percent": -23}, "ground_state": {"method": "r²SCAN", "program": "dft", "energy_above_hull_meV_per_atom": 42, "magnetic_order": "ferromagnetic", "kind_of_order_is_decided_in_this_method": false}, "notes_on_the_results": {"notes": ["The mean plasma frequency is 1.79 eV for the majority spin and 2.26 eV for the minority spin, which add in squares. In these sums the two spins have 0.33 and 0.43 states per eV and atom, with root-mean-square velocities of 3.93 and 4.36 × 10⁵ m/s. With one relaxation time, the current's spin polarisation is 23%, in favour of the minority spin.", "The remaining notes are on the crystal's structure and ground state.", "The magnetic order is undecided, since a rougher run with opposed spins, which are slight within the atomic spheres, ended near or below parallel spins and wasn't followed up.", "The ground state leaves out spin–orbit coupling, which is strong on Ru, and can change or remove the moments, and with them the order and any gap."]}, "run_times": {"this_property": ["r²SCAN single point with band energies, 9 runs (9 atoms, 6×6×6 k-mesh, spin-polarised): from 21 s (bands at 29 k-points) to 60 s (bands at 320 k-points) on 16 vCPUs (AMD EPYC), summing to 5.6 min.", "BoltzTraP2, band interpolation and Boltzmann transport, 5 runs (9 atoms, 11 bands): from 4 s (29 irreducible k-points) to 7 s (364 irreducible k-points) on 4 vCPUs (AMD EPYC), summing to 27 s.", "Together these used 91 vCPU-minutes."]}}